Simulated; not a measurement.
{"formula": "KCaAl2F9", "space_group": "C222_1", "property": "Bader charges", "method": {"name": "r²SCAN, with Bader's analysis of the density", "program": "our DFT code", "known_error": "In our tests on over 100 crystals, our DFT code's and VASP's mean charges of an element differed by 0.01 e in the median, and by about 0.3 e at most, in perchlorates, where our DFT code's match a calculation with all the electrons."}, "notes": ["A Bader charge is not an oxidation state: in a salt it's usually smaller, and in an alloy it also counts how the atoms share the space.", "Our own script averages the atoms' charges, and gives any maximum of the density on a bond between two like atoms of a non-metal or metalloid to those atoms.", "The remaining notes are on the crystal's structure and ground state.", "The gap of a halide in r²SCAN is typically 25 to 35% too narrow, by our tests."], "values": {"mean_charges_e": {"K": 0.92, "Ca": 1.71, "Al": 2.64, "F": -0.88}, "mean_basin_volumes_Å3": {"K": 19.0, "Ca": 11.9, "Al": 3.0, "F": 14.2}}, "structure": {"cell": {"a": 7.14, "b": 12.266, "c": 22.542}, "sites": [["K", "4b", 0, 0.0104, 0.25], ["K", "8c", 0.0179, 0.0242, 0.9166], ["Ca", "4a", 0.5186, 0, 0], ["Ca", "8c", 0.2445, 0.257, 0.6667], ["Al", "8c", -0.0041, 0.4908, 0.33], ["Al", "8c", 0.2277, 0.2486, 0.4967], ["Al", "8c", 0.2429, 0.2399, 0.3365], ["F", "4b", 0, 0.5189, 0.25], ["F", "8c", 0.0064, 0.4606, 0.0934], ["F", "8c", 0.0228, 0.2704, 0.0117], ["F", "8c", 0.0366, 0.1655, 0.3546], ["F", "8c", 0.0547, 0.1793, 0.8223], ["F", "8c", 0.0921, 0.3552, 0.3177], ["F", "8c", 0.0999, 0.3749, 0.848], ["F", "8c", 0.1842, 0.2202, 0.5731], ["F", "8c", 0.2215, 0.1988, 0.2608], ["F", "8c", 0.2224, 0.4489, 0.6646], ["F", "8c", 0.2156, 0.1066, 0.4802], ["F", "8c", 0.2315, 0.4325, 0.1785], ["F", "8c", 0.2348, 0.2232, 0.9164], ["F", "8c", 0.2494, 0.1087, 0.0097]], "relaxed_in": "r²SCAN", "starting_structure": "a measured one from the Crystallography Open Database"}, "ground_state": {"method": "r²SCAN", "program": "our DFT code", "energy_above_hull_meV_per_atom": 0, "magnetic_order": "none"}, "run_times": {"this_property": ["Our DFT code, r²SCAN single point with Bader charges (78 atoms, 42 k-points): 71 s on 16 vCPUs (AMD EPYC)."]}}